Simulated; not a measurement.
{"formula": "LaAgGa", "space_group": "Pmma", "property": "Bader charges", "method": {"name": "r²SCAN, with Bader's analysis of the density", "program": "our DFT code", "known_error": "In our tests on over 100 crystals, our DFT code's and VASP's mean charges of an element differed by 0.01 e in the median, and by about 0.3 e at most, in perchlorates, where our DFT code's match a calculation with all the electrons."}, "notes": ["A Bader charge is not an oxidation state: in a salt it's usually smaller, and in an alloy it also counts how the atoms share the space.", "Our own script averages the atoms' charges, and gives any maximum of the density on a bond between two like atoms of a non-metal or metalloid to those atoms.", "Electrons between the atoms, as in an electride, count as an atom's unless the density has a maximum there."], "caution": "The crystal's structure or ground state is in some doubt; see the notes after the results.", "structure": {"cell": {"a": 4.339, "b": 4.156, "c": 8.235}, "sites": [["La", "2e", 0.25, 0, 0.2337], ["Ag", "2f", 0.25, 0.5, 0.5997], ["Ga", "2f", 0.25, 0.5, 0.9218]], "relaxed_in": "r²SCAN", "starting_structure": "a calculated one from the Alexandria database"}, "values": {"mean_charges_e": {"La": 1.49, "Ag": -0.72, "Ga": -0.76}, "mean_basin_volumes_Å3": {"La": 24.2, "Ag": 26.7, "Ga": 23.4}}, "ground_state": {"method": "r²SCAN", "program": "our DFT code", "energy_above_hull_meV_per_atom": 50, "magnetic_order": "none"}, "notes_on_the_results": {"notes": ["The remaining notes are on the crystal's structure and ground state.", "The crystal lies 50 meV per atom above another structure of this formula, one built by analogy with a form of CeAgGa, in space group Imm2."]}, "run_times": {"this_property": ["Our DFT code, r²SCAN single point with Bader charges (6 atoms, 576 k-points): 29 s on 4 vCPUs (Intel Xeon)."]}}